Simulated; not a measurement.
{"formula": "RbNiF3", "space_group": "Pm-3m", "property": "electronic permittivity and Born charges", "method": {"name": "HSE06 perturbation theory, with the ions held, on the structure from r²SCAN+U (U = 2.4 eV on Ni), in its magnetic order", "program": "dft", "known_error": "In our tests of HSE06 on 15 magnetic insulators, beside four in which it gave no value or didn't finish, the electronic permittivity was typically 6% from the measured one, and no crystal's mean error was much over 10%, except in two compounds of Eu, whose values were 20 and 51% too high."}, "notes": ["The indices and the reflectance, at normal incidence, hold well below the gap and above the vibrations, and the polarisability is by Clausius and Mossotti's relation.", "Tensors have x along a and y in the plane of a and b, and a Born tensor is that of the atom at its site's listed position, with a row for each direction of the field.", "The structure's stability wasn't tested in HSE06.", "The remaining notes are on the crystal's structure and ground state.", "In our tests on five chlorides and bromides, the gap in r²SCAN with a U was up to 1.5 eV too narrow. We have tested no fluoride, whose gap may be several eV too narrow.", "r²SCAN+U can choose the wrong magnetic order, or give one to a crystal that really has none."], "values": {"electronic_permittivity": 2.42, "refractive_index": 1.55, "principal_refractive_indices": [1.555, 1.555, 1.555], "birefringence": 0.0, "reflectance_below_the_gap": 0.047, "electronic_polarisability_Å3_per_formula_unit": 5.2, "electronic_permittivity_tensor": [[2.42, 0, 0], [0, 2.42, 0], [0, 0, 2.42]], "born_charges_e": [{"site": "Rb", "mean": 1.27}, {"site": "Ni", "mean": 2.26}, {"site": "F", "mean": -1.18, "tensor": [[-1.75, 0, 0], [0, -0.89, 0], [0, 0, -0.89]]}]}, "structure": {"cell": {"a": 4.078}, "sites": [["Rb", "1a", 0, 0, 0], ["Ni", "1b", 0.5, 0.5, 0.5], ["F", "3c", 0, 0.5, 0.5]], "relaxed_in": "r²SCAN+U (U = 2.4 eV on Ni)", "starting_structure": "a calculated one from the Materials Cloud three-dimensional crystals database, as copied in the data set Massive Atomic Diversity"}, "ground_state": {"method": "r²SCAN+U", "program": "dft", "energy_above_hull_meV_per_atom": 0, "magnetic_order": "antiferromagnetic"}, "run_times": {"this_property": ["HSE06 single point (10 atoms, 16 k-points, spin-polarised): 11 s on 16 vCPUs (AMD EPYC).", "HSE06 DFPT permittivity and Born charges with their ground state (10 atoms, 16 k-points, further k-points of its own for the field's response, spin-polarised): 77 s on 16 vCPUs (Intel Xeon).", "Together these used 23 vCPU-minutes."]}}